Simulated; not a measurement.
{"title": "Cu dissolved in Mo", "series": ["Cu in elemental metals, on the host's site", "Guests in Mo, on the host's site"], "method": "Plane-wave PAW DFT in our DFT code, in a neutral periodic cell of the ideal crystal, of fixed size, at 0 K, with no zero-point energy or spin–orbit coupling. The learned potential PET-OMat-S 1.0 proposed starting structures, and gives none of the values. r²SCAN relaxed them with quicker settings: a 2×2×2 k-mesh, a smearing of 0.2 eV, coarser grids, larger cores for a host's late metals, and plane waves that fade out around 390 eV. r²SCAN's energies are single points at those structures, on a 5×5×5 mesh (interpolated from a coarser one) with that cutoff at 450 eV and a search for lower electronic and magnetic states, and are extrapolated from a smearing of 0.1 eV to none. PBEsol, RPBE and optB86b-vdW gave single points on the coarse mesh, with spin only where r²SCAN has moments and with those structures stretched to each one's own lattice, and take r²SCAN's correction for the mesh.", "definitions": "A solution energy is that of putting one guest atom in the crystal, and is positive where that costs energy. The guest comes from face-centred cubic Cu. A removed host atom joins the host. A relaxation volume is by how much the defect would swell a free crystal, from the cell's pressure. The strain energy is roughly what that swelling would take off the solution energy, and hasn't been taken off. A route's highest saddle includes the making of any vacancy, and so is its activation energy in equilibrium, along its easiest direction. Routes and sites that aren't listed aren't compared, and may be lower.", "known_errors": "These solution energies haven't been checked against measurements. In metals, solutes' activation energies by vacancies were on average 6% off the measured ones, and their differences 74%. That misses our mark for the differences. In tests, a final mesh 1.6 times as dense moved 9 solution energies by 0.03 eV on average (0.9% of their size, and 0.06 eV at most). Cells of twice the size moved 15 solution energies by 0.05 eV on average (1.4% of their size, and 0.19 eV at most). VASP in our DFT code's place moved 9 solution energies by 0.01 eV on average (0.3% of their size, and 0.03 eV at most).", "host": {"name": "Mo", "structure": "body-centred cubic", "space_group": "Im-3m (229)", "r²SCAN lattice constants, Å": [3.151, 3.151, 3.151], "r²SCAN bulk modulus, GPa": 273, "supercell": "108 sites, at least 13.37 Å from their images"}, "sites": {"on the Mo site": {"solution energy, eV": {"r²SCAN": 1.16, "PBEsol": 1.06, "RPBE": 1.05, "optB86b-vdW": 1.03}, "agreement": "r²SCAN, PBEsol, RPBE and optB86b-vdW put it from 1.03 to 1.16 eV, a spread of 11% of r²SCAN's value.", "in r²SCAN": {"guest's nearest atoms' distances, Å": {"Mo": [2.74, 2.74, 2.75, 2.75, 2.75, 2.75, 2.75, 2.75, 3.1, 3.1, 3.1, 3.1, 3.1, 3.11]}, "guest's Bader charge, e": -0.36, "guest's Bader volume, Å³": 13.1, "guest's moment, μB": 0.0, "relaxation volume, Å³": -3.3, "those distances in the perfect crystal, Å": {"Mo": [2.73, 2.73, 2.73, 2.73, 2.73, 2.73, 2.73, 2.73, 3.15, 3.15, 3.15, 3.15, 3.15, 3.15]}, "guest's distance from the site, Å": 0.01, "largest move of a host atom, Å": 0.05, "strain energy of the fixed cell, eV": 0.01, "atoms around the guest (x y z from it, Å)": "Mo 1.59 -1.58 1.59; Mo -1.59 -1.58 1.59; Mo -1.59 -1.58 -1.59; Mo 1.59 -1.58 -1.59; Mo -1.59 1.59 1.59; Mo 1.59 1.59 1.59; Mo -1.59 1.59 -1.59; Mo 1.59 1.59 -1.59; Mo 0.00 -3.10 0.00; Mo 0.00 0.00 3.10; Mo -3.10 0.01 0.00; Mo 3.10 0.01 0.00; Mo 0.00 0.00 -3.10; Mo 0.00 3.11 0.00"}}}, "compared": {"each route's highest saddle over the guest on its lowest site, eV": {"by vacancies": {"r²SCAN": 4.22, "PBEsol": 4.0, "RPBE": 3.78, "optB86b-vdW": 3.88}}}, "run_times": ["r²SCAN relaxation of the perfect supercell, in our DFT code (108 atoms): 127 s on 16 vCPUs (AMD EPYC).", "r²SCAN single points at the full cutoff, on the fine mesh with a search for lower electronic states, and on the coarse mesh, in our DFT code (108 atoms): 882 s on 16 vCPUs (AMD EPYC).", "single points in PBEsol, RPBE, optB86b-vdW, in our DFT code, 2 runs (108 atoms): 174 to 229 s each on 8 vCPUs (AMD EPYC).", "relaxations of a reference crystal or molecule in each functional, in our DFT code, 4 runs (1 atoms): 5 to 11 s each on 8 vCPUs (AMD EPYC).", "a search for single sites' forms with the learned potential PET-OMat-S 1.0, which only proposes structures (108 atoms): 29 s on 4 vCPUs (Intel Xeon).", "r²SCAN relaxations of one site, in our DFT code (108 atoms): 99 s on 8 vCPUs (AMD EPYC).", "r²SCAN single points at the full cutoff, on the fine mesh with a search for lower electronic states, and on the coarse mesh, in our DFT code (108 atoms): 555 s on 32 vCPUs (AMD EPYC)."]}